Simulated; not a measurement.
{"material": "amorphous C₃₅H₃₄Si₃₁ at 2.326 g/cm³", "nominal_atomic_percent": {"C": 35.0, "H": 34.0, "Si": 31.0}, "how_its_cells_were_made": "Learned potentials (NEPs) cooled 6 melts of about 129 atoms (starting temperature 3500 to 4000 K) at 8.5 to 33 K/ps, at the stated density. Of several coolings of each, the amorphous one of lowest energy was annealed by the learned potential PET-MAD. The amorphous ones were 5 from the NEP fitted to PBEsol. VASP, in r²SCAN+rVV10 without spin, then relaxed each glass's atoms at 0 K. Springs hindered gas molecules from forming while it was hot. The density is an input. So fast a quench leaves far more dangling bonds than a real film has, and the composition may really crystallise or unmix.", "remarks": ["Some of these results are doubtful; see the notes after them."], "cell": "Number 1 of 5. One cell's values scatter about the glass's.", "atoms_in_the_cell": {"C": 45, "H": 44, "Si": 40}, "structure": {"method": "A learned potential's quench, last relaxed in r²SCAN+rVV10 by our DFT code.", "cubic_cell_side_angstrom": 10.684, "positions_angstrom": {"C": [[5.14, 8.32, 1.76], [3.09, 8.95, 10.02], [2.95, 1.24, 5.98], [4.24, 9.99, 7.43], [2.84, 0.91, 9.13], [8.36, 5.51, 7.37], [6.12, 3.59, 3.18], [9.28, 4.29, 10.2], [1.55, 4.99, 2.97], [3.38, 4.12, 9.13], [10.4, 7.27, 1.65], [5.89, 1.21, 5.27], [2.22, 4.19, 5.71], [3.44, 7.14, 7.01], [2.64, 7.67, 2.31], [4.31, 9.14, 4.63], [9.56, 7.29, 2.94], [1.75, 6.0, 0.04], [5.73, 4.32, 6.28], [6.26, 7.42, 6.49], [1.04, 9.53, 6.97], [4.57, 2.27, 0.58], [8.28, 1.29, 3.32], [5.84, 10.34, 10.25], [1.59, 7.31, 4.92], [0.43, 2.31, 8.3], [0.28, 2.36, 4.35], [9.1, 8.0, 9.0], [2.54, 10.6, 1.39], [8.17, 3.19, 5.39], [4.35, 6.15, 4.24], [10.4, 3.16, 7.38], [7.32, 2.37, 0.64], [10.29, 10.02, 3.81], [4.18, 5.04, 1.47], [3.32, 2.46, 3.31], [7.43, 6.0, 4.42], [5.36, 0.54, 2.5], [10.26, 5.2, 5.08], [0.58, 6.34, 7.55], [10.33, 1.68, 1.37], [9.0, 0.48, 6.09], [9.1, 4.15, 2.55], [7.27, 9.25, 4.06], [9.36, 7.99, 5.85]], "H": [[7.65, 8.49, 0.55], [9.83, 6.8, 0.83], [4.35, 8.93, 7.3], [1.97, 9.92, 3.97], [1.46, 6.88, 10.14], [5.89, 5.71, 8.67], [1.12, 5.17, 10.42], [7.42, 6.19, 1.64], [5.96, 7.63, 9.86], [0.44, 9.5, 3.34], [0.88, 6.19, 8.58], [2.99, 4.1, 6.47], [9.86, 8.72, 9.31], [4.68, 4.23, 6.55], [10.15, 0.85, 0.68], [10.64, 8.27, 1.26], [2.36, 4.14, 8.75], [4.31, 6.54, 9.91], [7.93, 0.88, 2.38], [3.91, 7.33, 7.98], [0.66, 2.04, 1.17], [2.87, 8.07, 9.44], [6.33, 4.67, 0.23], [0.48, 9.49, 7.92], [3.32, 6.05, 7.0], [0.39, 1.22, 8.22], [8.94, 7.31, 9.83], [3.54, 1.97, 6.57], [8.71, 0.63, 8.95], [1.75, 10.54, 2.13], [7.13, 9.95, 7.62], [7.79, 3.13, 8.35], [5.11, 2.19, 8.6], [8.73, 9.61, 1.67], [7.03, 1.61, 7.55], [7.16, 2.62, 10.26], [2.15, 3.3, 1.0], [6.18, 8.18, 7.28], [8.15, 8.52, 8.86], [10.18, 4.87, 10.37], [6.62, 10.53, 9.5], [8.46, 4.98, 10.46], [0.81, 2.65, 9.25], [4.03, 4.45, 8.32]], "Si": [[6.57, 2.69, 6.14], [5.81, 5.0, 4.43], [10.14, 1.12, 3.18], [7.88, 3.07, 3.51], [5.2, 2.03, 3.65], [3.5, 5.44, 10.46], [8.33, 5.89, 2.78], [3.69, 1.25, 1.88], [9.03, 3.04, 0.96], [2.14, 2.45, 4.79], [9.5, 7.01, 7.48], [6.21, 8.61, 0.26], [8.95, 4.03, 8.38], [2.59, 8.59, 3.95], [6.52, 5.75, 7.33], [5.68, 3.76, 1.24], [2.48, 5.63, 4.5], [7.56, 7.75, 5.21], [7.56, 0.32, 4.72], [4.44, 0.05, 5.75], [2.47, 0.13, 7.38], [4.23, 10.21, 9.24], [2.85, 3.92, 2.17], [9.73, 2.25, 5.82], [4.28, 6.69, 2.4], [3.92, 2.39, 9.53], [0.62, 4.73, 6.54], [6.01, 1.09, 0.8], [1.67, 7.67, 6.74], [5.55, 9.47, 3.2], [10.67, 4.14, 3.61], [1.88, 10.48, 10.3], [4.62, 7.52, 5.57], [8.86, 9.05, 3.04], [3.37, 8.89, 1.16], [1.37, 6.45, 1.79], [8.53, 4.99, 5.58], [8.05, 0.42, 7.64], [10.43, 7.0, 4.62], [10.18, 9.72, 5.71]]}}, "density": {"method": "It's an input.", "g_per_cm3": 2.33}, "pressure": {"method": "The static pressure at that density, in r²SCAN+rVV10 by our DFT code.", "known_error": "It was within 1.5 GPa of VASP's in 19 films. It depends on the quench, and isn't a prediction of a deposited film's stress.", "gpa": -0.1}, "thermal_conductivity": {"method": "Calculated by the harmonic theory of Allen and Feldman, in r²SCAN+rVV10 without spin, by our plane-wave PAW DFT code. That relaxed the cell's atoms again at its volume, to 0.003 eV/Å, and found its force constants by perturbation theory, at 500 eV and the k-point (¼, ¼, ¼). They were interpolated to 4×4×4 wavevectors, with the long-ranged forces of the Born charges. A mode's diffusivity sums its couplings to the others by the heat flux, and we gave that sum's delta function a Gaussian's standard deviation of 1.8 meV, which is four spacings of the lower half of the modes. The modes have Bose–Einstein statistics, and the structure is frozen at every temperature. Anharmonicity, the long free paths of sound waves, any electrons' heat and a film's interfaces are left out.", "known_error": "It failed its check, and can read far too low. For 17 films of silicon nitride, silicon and carbon at room temperature, it gave a median 0.7 of the measured value, and 0.4 to 1.0 for eight in ten. It told them apart no better than one constant does. Hydrogenated silicon came out at a third of the measured value, and a bulk diamond-like carbon at under a tenth. Three carbon films read 0.8 to 1.5 at room temperature, and 0.4 to 0.9 at 100 K.", "cautions": ["Some of these results are doubtful; see the notes after them."], "at_300_k_w_per_m_k": 0.955, "along_x_y_and_z_at_300_k_w_per_m_k": [0.97, 1.21, 0.687], "by_temperature_w_per_m_k": {"100 K": 0.38, "150 K": 0.591, "200 K": 0.749, "250 K": 0.867, "300 K": 0.955, "400 K": 1.07, "500 K": 1.14, "600 K": 1.19}, "notes_on_the_results": {"cautions": ["In this cell, halving or doubling the Gaussian changes the value at 100 K by 22%."]}}, "dielectric_response": {"method": "Perturbation theory in r²SCAN+rVV10 by our DFT code, on a shifted 2×2×2 mesh, with the ions' part from the harmonic modes at Γ. One soft mode can dominate that part in a cell.", "known_error": "These weren't checked against measurements, and defect levels in a quenched cell's gap can inflate them. In 16 cells the electronic constant was a median 7% above that of a method in VASP, and the static one 11%.", "electronic_dielectric_constant": 5.85, "static_dielectric_constant": 8.96, "mean_born_charges_e": {"C": -2.07, "H": -0.14, "Si": 2.48}}, "notes_on_the_results": {"remarks": ["1 of the 6 melts ended with crystallites or stacked layers, and is left out."]}, "run_times": ["r²SCAN+rVV10 relaxation, perturbation theory with a field and Allen–Feldman sums in our DFT code (129 atoms): 760 s on 16 vCPUs (AMD EPYC)."]}